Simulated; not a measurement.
{"formula": "Ba2YAg5S6", "space_group": "C2/m", "property": "spin–orbit splittings at the band edges", "method": {"name": "r²SCAN with spin–orbit coupling", "program": "dft", "known_error": "In our tests on 11 semiconductors with no atom heavier than tellurium, r²SCAN's split-off energies were typically 5% under the measured ones (in Carrier and Wei, arXiv:cond-mat/0403409), while its gaps are usually too narrow, and its spin splittings have had only one test against measurement (Sakano et al., arXiv:1205.3005)."}, "notes": ["The bands, and so the gap, were made self-consistent with spin–orbit coupling, with no atom moved.", "The crystal has an inversion, which with time reversal keeps every level twofold, so no band's spins are split.", "Coordinates of k are in the reciprocal axes of the conventional cell.", "The remaining notes are on the crystal's structure and ground state.", "r²SCAN puts Cu's and Ag's filled d levels too high, so such a compound's gap is typically 0.6 to 1.1 eV too narrow, and can close."], "structure": {"cell": {"a": 13.945, "b": 4.183, "c": 11.222, "beta": 95.14}, "sites": [["Ag", "2a", 0, 0, 0], ["Ag", "4i", 0.0185, 0, 0.2521], ["Ag", "4i", 0.3558, 0, 0.0421], ["Ba", "4i", 0.2537, 0, 0.7036], ["Y", "2d", 0, 0.5, 0.5], ["S", "4i", 0.1253, 0, 0.4527], ["S", "4i", 0.1586, 0, 0.1007], ["S", "4i", 0.4126, 0, 0.2674]], "relaxed_in": "r²SCAN", "starting_structure": "a calculated one from the Materials Project"}, "values": {"r²SCAN_gap_without_the_coupling_eV": 1.63, "r²SCAN_gap_with_the_coupling_eV": 1.62, "valence_top_at": "Γ", "conduction_bottom_at": "zone-boundary point k = (1, 0, −0.5)", "valence_spin_splitting_meV": 0, "valence_spin_splitting_coefficient_α_eV_Å": 0, "conduction_spin_splitting_meV": 0, "conduction_spin_splitting_coefficient_α_eV_Å": 0}, "ground_state": {"method": "r²SCAN", "program": "dft", "energy_above_hull_meV_per_atom": 0, "magnetic_order": "none"}, "notes_on_the_results": {"notes": ["Without the coupling, neither edge is a threefold level that lies clear of the other bands, so no split-off energy is given."]}, "run_times": {"this_property": ["r²SCAN+SOC single point with band energies (14 atoms, 36 k-points, with a search for the band edges): 5.8 min on 16 vCPUs (AMD EPYC)."]}}